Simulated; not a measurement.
{"formula": "NaLiMoF6", "space_group": "C2/c", "property": "band gap", "method": {"name": "HSE06, without phonons or spin–orbit coupling", "program": "dft", "known_error": "In our one test on a magnet of a 4d or 5d metal HSE06's gap was about 2 eV wider than the measured one, and in 44 magnetic insulators of 3d metals it missed by 0.7 eV on average."}, "notes": ["The least direct gap is taken within one spin.", "An atomic sphere holds only a third to three quarters of a 4d or 5d ion's spin.", "Coordinates of k are in the reciprocal axes of the conventional cell.", "The remaining notes are on the crystal's structure and ground state.", "The gap in r²SCAN+U may be too narrow, but a U on Mo or W can also open a gap in a crystal that is really a metal.", "r²SCAN+U can choose the wrong magnetic order, or give one to a crystal that really has none.", "With a U, an order of the d orbitals can distort a crystal far more than it really does."], "caution": "The crystal's structure or ground state is in some doubt; see the notes after the results.", "values": {"band_gap_eV": 2.33, "gap_type": "indirect, but nearly direct", "valence_top_at": "Γ", "conduction_bottom_at": "zone-boundary point k = (0, 1, 0)", "least_direct_gap_eV": 2.35, "least_direct_gap_at": "zone-boundary point k = (0, 1, 0)", "sizes_of_the_largest_moments_within_atomic_spheres_μB": {"Mo": 1.09}}, "structure": {"cell": {"a": 5.318, "b": 8.945, "c": 9.678, "beta": 90.12}, "sites": [["Na", "4a", 0, 0, 0], ["Li", "4e", 0, 0.322, 0.25], ["Mo", "4e", 0, 0.6643, 0.25], ["F", "8f", 0.144, 0.4991, 0.8582], ["F", "8f", 0.17, 0.1866, 0.8619], ["F", "8f", 0.1792, 0.1726, 0.3594]], "relaxed_in": "r²SCAN+U (U = 2.7 eV on Mo)", "starting_structure": "a calculated one from the Alexandria database"}, "ground_state": {"method": "r²SCAN+U", "program": "dft", "energy_above_hull_meV_per_atom": 14, "band_gap_eV": 2.06, "magnetic_order": "ferromagnetic", "kind_of_order_is_decided_in_this_method": false}, "notes_on_the_results": {"notes": ["Both edges belong to the majority spin.", "The remaining notes are on the crystal's structure and ground state.", "The crystal's relaxation began in space group P-31c with 18 atoms in the primitive cell, and didn't keep that symmetry.", "The magnetic order is undecided, since the lowest states are too close to rank with confidence."]}, "run_times": {"this_property": ["HSE06 single point with band energies, 2 runs (18 atoms, 32 k-points, bands at 4 k-points, spin-polarised): 59 s to 2.7 min each on 16 vCPUs (Intel Xeon).", "PBEsol+U single point, 2 runs (18 atoms, 12 k-points, spin-polarised): 12 to 16 s each on 4 vCPUs (Intel Xeon).", "PBEsol+U search for the lowest filling of the orbitals (18 atoms, 12 k-points, spin-polarised, light settings): 2.2 min on 4 vCPUs (Intel Xeon).", "Together these used 69 vCPU-minutes."]}}